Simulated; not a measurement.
{"formula": "Ba6SrZr(BO3)6", "space_group": "R-3", "property": "shifts of the vibrations at Γ with pressure", "method": {"name": "harmonic modes at Γ, from force constants by perturbation theory in r²SCAN, in cells with 2% less and more volume, with the shape and atoms relaxed", "program": "The DFT code, with our own scripts for the modes and their slopes", "known_error": "In our tests on 14 insulators without moments, half of 62 measured slopes, all under 10 cm⁻¹ per GPa, were met within 0.4, and nine in ten within 1.1."}, "notes": ["A Grüneisen parameter is −d ln ν/d ln V, and a slope is that times the frequency over the bulk modulus, both at zero pressure and 0 K.", "In our tests, two codes' Grüneisen parameters differed by up to 0.15 for lines above 170 cm⁻¹, and mostly by up to 0.4 for those from 90 to 150, and none under 90 was compared. For a line near 90 cm⁻¹ that pressure softens fast, they were −5.9 and −4.4.", "Polar modes are taken at their transverse frequencies.", "The remaining notes are on the crystal's structure and ground state.", "The gap in r²SCAN is typically 20 to 30% too narrow, by our tests."], "values": {"highest_mode_slope_cm-1_per_GPa": 3.2, "highest_mode_gruneisen_parameter": 0.17, "least_gruneisen_parameter_of_modes_from_50_cm-1": -0.08, "modes": [{"frequency_cm-1": 68, "symmetry": "Ag", "allowed_in": "Raman", "gruneisen_parameter": 3.6, "slope_cm-1_per_GPa": 3.6, "kinetic_energy_and_motion": "Ba 93%"}, {"frequency_cm-1": 72, "symmetry": "Au", "allowed_in": "infrared", "gruneisen_parameter": 2.8, "slope_cm-1_per_GPa": 2.9, "kinetic_energy_and_motion": "Ba 88%"}, {"frequency_cm-1": 72, "symmetry": "Eu", "allowed_in": "infrared", "gruneisen_parameter": 1.0, "slope_cm-1_per_GPa": 1.1, "kinetic_energy_and_motion": "Ba 91%"}, {"frequency_cm-1": 78, "symmetry": "Eg", "allowed_in": "Raman", "gruneisen_parameter": 1.4, "slope_cm-1_per_GPa": 1.6, "kinetic_energy_and_motion": "Ba 98%"}, {"frequency_cm-1": 86, "symmetry": "Ag", "allowed_in": "Raman", "gruneisen_parameter": 1.6, "slope_cm-1_per_GPa": 2.0, "kinetic_energy_and_motion": "Ba 88%"}, {"frequency_cm-1": 89, "symmetry": "Eu", "allowed_in": "infrared", "gruneisen_parameter": 1.5, "slope_cm-1_per_GPa": 2.0, "kinetic_energy_and_motion": "Ba 65%, Sr 24%"}, {"frequency_cm-1": 99, "symmetry": "Au", "allowed_in": "infrared", "gruneisen_parameter": 3.0, "slope_cm-1_per_GPa": 4.3, "kinetic_energy_and_motion": "Ba 42%, Sr 25%, O 25%"}, {"frequency_cm-1": 101, "symmetry": "Eg", "allowed_in": "Raman", "gruneisen_parameter": 1.9, "slope_cm-1_per_GPa": 2.8, "kinetic_energy_and_motion": "Ba 93%"}, {"frequency_cm-1": 109, "symmetry": "Ag", "allowed_in": "Raman", "gruneisen_parameter": 1.6, "slope_cm-1_per_GPa": 2.6, "kinetic_energy_and_motion": "Ba 96%"}, {"frequency_cm-1": 119, "symmetry": "Au", "allowed_in": "infrared", "gruneisen_parameter": 1.2, "slope_cm-1_per_GPa": 2.1, "kinetic_energy_and_motion": "Ba 75%"}, {"frequency_cm-1": 129, "symmetry": "Eg", "allowed_in": "Raman", "gruneisen_parameter": 1.3, "slope_cm-1_per_GPa": 2.5, "kinetic_energy_and_motion": "Ba 93%"}, {"frequency_cm-1": 129, "symmetry": "Eu", "allowed_in": "infrared", "gruneisen_parameter": 1.0, "slope_cm-1_per_GPa": 1.9, "kinetic_energy_and_motion": "Sr 39%, O 23%, Zr 18%"}, {"frequency_cm-1": 143, "symmetry": "Eu", "allowed_in": "infrared", "gruneisen_parameter": 1.4, "slope_cm-1_per_GPa": 3.0, "kinetic_energy_and_motion": "O 50%, Ba 33%"}, {"frequency_cm-1": 146, "symmetry": "Ag", "allowed_in": "Raman", "gruneisen_parameter": 2.6, "slope_cm-1_per_GPa": 5.6, "kinetic_energy_and_motion": "O 81%; shifts BO₃ groups"}, {"frequency_cm-1": 147, "symmetry": "Au", "allowed_in": "infrared", "gruneisen_parameter": 1.9, "slope_cm-1_per_GPa": 4.0, "kinetic_energy_and_motion": "O 44%, Sr 39%"}, {"frequency_cm-1": 156, "symmetry": "Eg", "allowed_in": "Raman", "gruneisen_parameter": 1.5, "slope_cm-1_per_GPa": 3.3, "kinetic_energy_and_motion": "O 81%, B 15%; shifts BO₃ groups"}, {"frequency_cm-1": 165, "symmetry": "Eu", "allowed_in": "infrared", "gruneisen_parameter": 2.1, "slope_cm-1_per_GPa": 5.0, "kinetic_energy_and_motion": "O 68%"}, {"frequency_cm-1": 176, "symmetry": "Au", "allowed_in": "infrared", "gruneisen_parameter": 1.83, "slope_cm-1_per_GPa": 4.7, "kinetic_energy_and_motion": "O 73%, Ba 15%; shifts BO₃ groups"}, {"frequency_cm-1": 181, "symmetry": "Ag", "allowed_in": "Raman", "gruneisen_parameter": 2.15, "slope_cm-1_per_GPa": 5.7, "kinetic_energy_and_motion": "O 87%; turns BO₃ groups"}, {"frequency_cm-1": 187, "symmetry": "Eu", "allowed_in": "infrared", "gruneisen_parameter": 1.77, "slope_cm-1_per_GPa": 4.9, "kinetic_energy_and_motion": "O 74%; shifts BO₃ groups"}, {"frequency_cm-1": 190, "symmetry": "Ag", "allowed_in": "Raman", "gruneisen_parameter": 1.44, "slope_cm-1_per_GPa": 4.0, "kinetic_energy_and_motion": "O 90%; turns BO₃ groups"}, {"frequency_cm-1": 193, "symmetry": "Eg", "allowed_in": "Raman", "gruneisen_parameter": 1.82, "slope_cm-1_per_GPa": 5.2, "kinetic_energy_and_motion": "O 93%; turns BO₃ groups"}, {"frequency_cm-1": 195, "symmetry": "Au", "allowed_in": "infrared", "gruneisen_parameter": 1.2, "slope_cm-1_per_GPa": 3.4, "kinetic_energy_and_motion": "O 66%, Zr 18%"}, {"frequency_cm-1": 211, "symmetry": "Eg", "allowed_in": "Raman", "gruneisen_parameter": 1.48, "slope_cm-1_per_GPa": 4.6, "kinetic_energy_and_motion": "O 91%; turns BO₃ groups"}, {"frequency_cm-1": 220, "symmetry": "Eu", "allowed_in": "infrared", "gruneisen_parameter": 1.47, "slope_cm-1_per_GPa": 4.8, "kinetic_energy_and_motion": "O 86%; turns BO₃ groups"}, {"frequency_cm-1": 222, "symmetry": "Au", "allowed_in": "infrared", "gruneisen_parameter": 1.78, "slope_cm-1_per_GPa": 5.8, "kinetic_energy_and_motion": "O 78%; turns BO₃ groups"}, {"frequency_cm-1": 240, "symmetry": "Au", "allowed_in": "infrared", "gruneisen_parameter": 0.59, "slope_cm-1_per_GPa": 2.1, "kinetic_energy_and_motion": "O 75%, Zr 20%; turns BO₃ groups"}, {"frequency_cm-1": 246, "symmetry": "Ag", "allowed_in": "Raman", "gruneisen_parameter": 1.25, "slope_cm-1_per_GPa": 4.5, "kinetic_energy_and_motion": "O 84%; shifts BO₃ groups"}, {"frequency_cm-1": 249, "symmetry": "Eu", "allowed_in": "infrared", "gruneisen_parameter": 2.16, "slope_cm-1_per_GPa": 7.9, "kinetic_energy_and_motion": "O 74%"}, {"frequency_cm-1": 249, "symmetry": "Eg", "allowed_in": "Raman", "gruneisen_parameter": 1.33, "slope_cm-1_per_GPa": 4.9, "kinetic_energy_and_motion": "O 87%; shifts BO₃ groups"}, {"frequency_cm-1": 267, "symmetry": "Eg", "allowed_in": "Raman", "gruneisen_parameter": 2.15, "slope_cm-1_per_GPa": 8.5, "kinetic_energy_and_motion": "O 90%; turns BO₃ groups"}, {"frequency_cm-1": 279, "symmetry": "Eu", "allowed_in": "infrared", "gruneisen_parameter": 1.22, "slope_cm-1_per_GPa": 5.0, "kinetic_energy_and_motion": "O 78%"}, {"frequency_cm-1": 292, "symmetry": "Au", "allowed_in": "infrared", "gruneisen_parameter": 1.76, "slope_cm-1_per_GPa": 7.5, "kinetic_energy_and_motion": "O 77%"}, {"frequency_cm-1": 304, "symmetry": "Eg", "allowed_in": "Raman", "gruneisen_parameter": 1.16, "slope_cm-1_per_GPa": 5.2, "kinetic_energy_and_motion": "O 90%; shifts BO₃ groups"}, {"frequency_cm-1": 313, "symmetry": "Au", "allowed_in": "infrared", "gruneisen_parameter": 1.31, "slope_cm-1_per_GPa": 6.0, "kinetic_energy_and_motion": "O 77%, Zr 18%"}, {"frequency_cm-1": 322, "symmetry": "Eu", "allowed_in": "infrared", "gruneisen_parameter": 1.04, "slope_cm-1_per_GPa": 4.9, "kinetic_energy_and_motion": "O 62%, Zr 33%"}, {"frequency_cm-1": 331, "symmetry": "Ag", "allowed_in": "Raman", "gruneisen_parameter": 1.67, "slope_cm-1_per_GPa": 8.1, "kinetic_energy_and_motion": "O 89%; turns BO₃ groups"}, {"frequency_cm-1": 350, "symmetry": "Ag", "allowed_in": "Raman", "gruneisen_parameter": 0.85, "slope_cm-1_per_GPa": 4.4, "kinetic_energy_and_motion": "O 91%"}, {"frequency_cm-1": 559, "symmetry": "Au", "allowed_in": "infrared", "gruneisen_parameter": 0.18, "slope_cm-1_per_GPa": 1.5, "kinetic_energy_and_motion": "O 92%; bends BO₃ groups"}, {"frequency_cm-1": 561, "symmetry": "Eg", "allowed_in": "Raman", "gruneisen_parameter": 0.21, "slope_cm-1_per_GPa": 1.7, "kinetic_energy_and_motion": "O 92%; bends BO₃ groups"}, {"frequency_cm-1": 562, "symmetry": "Eu", "allowed_in": "infrared", "gruneisen_parameter": 0.21, "slope_cm-1_per_GPa": 1.8, "kinetic_energy_and_motion": "O 92%; bends BO₃ groups"}, {"frequency_cm-1": 565, "symmetry": "Ag", "allowed_in": "Raman", "gruneisen_parameter": 0.27, "slope_cm-1_per_GPa": 2.2, "kinetic_energy_and_motion": "O 93%; bends BO₃ groups"}, {"frequency_cm-1": 604, "symmetry": "Au", "allowed_in": "infrared", "gruneisen_parameter": 0.27, "slope_cm-1_per_GPa": 2.4, "kinetic_energy_and_motion": "O 89%; bends BO₃ groups"}, {"frequency_cm-1": 612, "symmetry": "Eg", "allowed_in": "Raman", "gruneisen_parameter": 0.31, "slope_cm-1_per_GPa": 2.8, "kinetic_energy_and_motion": "O 89%; bends BO₃ groups"}, {"frequency_cm-1": 615, "symmetry": "Eu", "allowed_in": "infrared", "gruneisen_parameter": 0.31, "slope_cm-1_per_GPa": 2.8, "kinetic_energy_and_motion": "O 89%; bends BO₃ groups"}, {"frequency_cm-1": 622, "symmetry": "Ag", "allowed_in": "Raman", "gruneisen_parameter": 0.29, "slope_cm-1_per_GPa": 2.6, "kinetic_energy_and_motion": "O 83%, B 17%; bends BO₃ groups"}, {"frequency_cm-1": 742, "symmetry": "Eu", "allowed_in": "infrared", "gruneisen_parameter": -0.08, "slope_cm-1_per_GPa": -0.8, "kinetic_energy_and_motion": "B 80%, O 19%; bends BO₃ groups"}, {"frequency_cm-1": 748, "symmetry": "Au", "allowed_in": "infrared", "gruneisen_parameter": -0.05, "slope_cm-1_per_GPa": -0.6, "kinetic_energy_and_motion": "B 80%, O 20%; bends BO₃ groups"}, {"frequency_cm-1": 755, "symmetry": "Eg", "allowed_in": "Raman", "gruneisen_parameter": -0.03, "slope_cm-1_per_GPa": -0.3, "kinetic_energy_and_motion": "B 79%, O 21%; bends BO₃ groups"}, {"frequency_cm-1": 761, "symmetry": "Ag", "allowed_in": "Raman", "gruneisen_parameter": -0.01, "slope_cm-1_per_GPa": -0.1, "kinetic_energy_and_motion": "B 77%, O 23%; bends BO₃ groups"}, {"frequency_cm-1": 908, "symmetry": "Au", "allowed_in": "infrared", "gruneisen_parameter": 0.31, "slope_cm-1_per_GPa": 4.2, "kinetic_energy_and_motion": "O 95%; stretches B–O"}, {"frequency_cm-1": 914, "symmetry": "Eu", "allowed_in": "infrared", "gruneisen_parameter": 0.3, "slope_cm-1_per_GPa": 4.0, "kinetic_energy_and_motion": "O 97%; stretches B–O symmetrically"}, {"frequency_cm-1": 919, "symmetry": "Eg", "allowed_in": "Raman", "gruneisen_parameter": 0.3, "slope_cm-1_per_GPa": 4.0, "kinetic_energy_and_motion": "O 98%; stretches B–O symmetrically"}, {"frequency_cm-1": 943, "symmetry": "Ag", "allowed_in": "Raman", "gruneisen_parameter": 0.24, "slope_cm-1_per_GPa": 3.3, "kinetic_energy_and_motion": "O 100%; stretches B–O symmetrically"}, {"frequency_cm-1": 1134, "symmetry": "Au", "allowed_in": "infrared", "gruneisen_parameter": 0.41, "slope_cm-1_per_GPa": 6.8, "kinetic_energy_and_motion": "B 74%, O 26%; stretches B–O antisymmetrically"}, {"frequency_cm-1": 1136, "symmetry": "Eg", "allowed_in": "Raman", "gruneisen_parameter": 0.44, "slope_cm-1_per_GPa": 7.3, "kinetic_energy_and_motion": "B 72%, O 28%; stretches B–O antisymmetrically"}, {"frequency_cm-1": 1166, "symmetry": "Eu", "allowed_in": "infrared", "gruneisen_parameter": 0.43, "slope_cm-1_per_GPa": 7.5, "kinetic_energy_and_motion": "B 72%, O 28%; stretches B–O antisymmetrically"}, {"frequency_cm-1": 1241, "symmetry": "Ag", "allowed_in": "Raman", "gruneisen_parameter": 0.37, "slope_cm-1_per_GPa": 6.8, "kinetic_energy_and_motion": "B 68%, O 32%; stretches B–O antisymmetrically"}, {"frequency_cm-1": 1293, "symmetry": "Eu", "allowed_in": "infrared", "gruneisen_parameter": 0.18, "slope_cm-1_per_GPa": 3.5, "kinetic_energy_and_motion": "B 75%, O 25%; stretches B–O antisymmetrically"}, {"frequency_cm-1": 1304, "symmetry": "Eg", "allowed_in": "Raman", "gruneisen_parameter": 0.18, "slope_cm-1_per_GPa": 3.5, "kinetic_energy_and_motion": "B 74%, O 26%; stretches B–O antisymmetrically"}, {"frequency_cm-1": 1304, "symmetry": "Ag", "allowed_in": "Raman", "gruneisen_parameter": 0.16, "slope_cm-1_per_GPa": 3.0, "kinetic_energy_and_motion": "B 74%, O 26%; stretches B–O antisymmetrically"}, {"frequency_cm-1": 1314, "symmetry": "Au", "allowed_in": "infrared", "gruneisen_parameter": 0.17, "slope_cm-1_per_GPa": 3.2, "kinetic_energy_and_motion": "B 74%, O 26%; stretches B–O antisymmetrically"}], "bulk_modulus_GPa": 68, "percent_change_of_axes_for_1_percent_of_volume": {"a": 0.42, "c": 0.16}}, "structure": {"cell": {"a": 12.982, "c": 9.627}, "sites": [["Ba", "18f", 0.0371, 0.4678, 0.3092], ["Sr", "3a", 0, 0, 0], ["Zr", "3b", 0, 0, 0.5], ["B", "18f", 0.0596, 0.1925, 0.2433], ["O", "18f", 0.0092, 0.2575, 0.1995], ["O", "18f", 0.0377, 0.8692, 0.1605], ["O", "18f", 0.0423, 0.1517, 0.3822]], "relaxed_in": "r²SCAN", "starting_structure": "a calculated one from the Materials Cloud three-dimensional crystals database, as copied in the data set Massive Atomic Diversity"}, "ground_state": {"method": "r²SCAN", "program": "dft", "energy_above_hull_meV_per_atom": 0, "magnetic_order": "none"}, "notes_on_the_results": {"notes": ["A separate calculation of its harmonic spectrum, by frozen waves, found no imaginary mode at its own wavevectors."]}, "run_times": {"this_property": ["r²SCAN relaxation in a fixed cell, 5 runs (32 atoms, 100 k-points): from 18 s (3 steps) to 32 s (6 steps) on 16 vCPUs (AMD EPYC), summing to 2.0 min.", "r²SCAN DFPT Γ-point phonons with their ground state, 3 runs (32 atoms, 3×3×3 k-mesh): 52 to 60 s each on 16 vCPUs (AMD EPYC), summing to 2.8 min.", "Together these used 77 vCPU-minutes."]}}